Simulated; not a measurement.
{"formula": "Bi4Ge3O12", "space_group": "I-43d", "property": "relaxed structure and ground state", "method": {"name": "MS2", "program": "VASP 6.6.1", "in_general": "The crystal is relaxed with density functional theory in VASP, a plane-wave PAW code, using MS2, a meta-GGA functional, with spin. DFT starts from a learned potential's guess (PET-MAD or PET-OMat) where that lies near the starting structure, and from the starting structure too where the guess goes far. A few collinear magnetic orders are tried wherever a moment survives, and the relaxation keeps the starting symmetry unless such an order lowers it. All this is at 0 K, for perfectly ordered crystals, without zero-point energy, spin–orbit coupling, a Hubbard U or long-range dispersion forces. VASP gives the energies, forces and stresses, and our own optimiser moves the atoms and the cell, with the stress corrected for the finite cutoff. In our tests, runs on one structure settled in states up to 0.17 eV per atom apart, and volumes were up to 8% too small.", "caveats": ["Spin–orbit coupling, which is left out, may narrow this gap. In our tests on 266 insulators with bismuth, pooled over methods from PBE and r²SCAN to hybrids and G₀W₀, it took 0.45 eV off the gap in the median, and up to 1.7."]}, "values": {"volume_Å3_per_atom": 15.27, "density_g_per_cm3": 7.13, "formation_energy_eV_per_atom": -1.52, "band_gap_eV": 3.77, "least_direct_gap_eV": 3.8, "magnetic_order": "none"}, "structure": {"cell": {"a": 10.51}, "sites": [["Bi", "16c", 0.0857, 0.0857, 0.0857], ["Ge", "12a", 0.375, 0, 0.25], ["O", "48e", 0.0396, 0.125, 0.678]], "relaxed_in": "MS2", "starting_structure": "a measured one from the Crystallography Open Database", "before_relaxation": {"space_group": "I-43d", "cell": {"a": 10.524}, "sites": [["Bi", "16c", 0.0875, 0.0875, 0.0875], ["Ge", "12a", 0.375, 0, 0.25], ["O", "48e", 0.0377, 0.1233, 0.6805]]}}, "measured": ["Measured at an unlisted temperature: a = 10.524 Å (Kristallografiya 35, 361, 1990; COD 1536787). The relaxed volume is 0.4% smaller. In the measured cell, the relaxed fractional coordinates put every atom within 0.04 Å of its measured place."], "notes_on_the_results": {"notes": ["Relaxed Bi₄Ge₃O₁₂: space group I-43d, 38 atoms in the primitive cell, 15.27 Å³ per atom, 7.13 g/cm³", "Neighbours: Bi has 6 O (3 at 2.19 and 3 at 2.58 Å). Ge has 4 O at 1.76 Å [GeO₄ tetrahedron, angles 105 to 119°]. O has 1 Ge at 1.76 Å and 2 Bi at 2.19 and 2.58 Å. The shortest Bi–Ge distance is 3.61 Å and Bi–Bi 3.89 Å.", "Formation energy: −1.520 eV per atom, from rhombohedral Bi (space group R-3m), Ge (space group Fd-3m) and O₂ molecules.", "Magnetism: no moments survive from a start with parallel spins.", "Band gap (MS2): 3.77 eV, indirect, from H to a point near k = (0.73, 0.07, 0). At their nearest, the two edges' k-points lie 0.16 Å⁻¹ apart. The least direct gap is 3.80 eV, at a point near k = (0.8, 0, 0). Spin–orbit coupling, which is left out, may narrow this gap. In our tests on 266 insulators with bismuth, pooled over methods from PBE and r²SCAN to hybrids and G₀W₀, it took 0.45 eV off the gap in the median, and up to 1.7. Here k is in the reciprocal axes of the conventional cell."]}, "run_times": {"this_calculation": ["The learned potential PET-MAD, first guess at the structure, which DFT may not use (38 atoms): 11 s on 4 vCPUs (AMD EPYC).", "VASP, MS2 single point, 2 runs (38 atoms): 7.2 min (2×2×2 k-mesh, spin-polarised, light settings) and 8.9 min (32 k-points) on 16 vCPUs (Intel Xeon).", "The learned potential PET-OMat, finite-difference Hessian to precondition DFT's relaxation (38 atoms): 11 s on 4 vCPUs (AMD EPYC).", "VASP, MS2 relaxation (38 atoms, 2×2×2 k-mesh, 4 steps): 17 min on 16 vCPUs (Intel Xeon).", "VASP, MS2 single point with band energies (38 atoms, 3×3×3 k-mesh, bands at 34 k-points): 39 min on 16 vCPUs (AMD EPYC).", "Together these used 19 vCPU-hours."]}}